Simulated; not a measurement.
{"formula": "Y2Ir5SnSi2", "space_group": "P4/mbm", "property": "optical response and colour of a metal", "method": {"name": "r²SCAN", "program": "dft", "known_error": "In our tests on 21 metals, its reflectance near 633 nm missed the measured one by 4 percentage points in the median, but by 19 to 28 in copper, TiN and AuAl₂, and in an earlier test by 38 in VN."}, "notes": ["The spectrum is that of independent particles, without local fields or spin–orbit coupling. The free electrons' damping isn't calculated, but taken as 0.1 eV. The transitions between bands are smeared by 0.1 eV, and their lifetimes, which would smooth peaks and dips, are left out.", "A reflectance is a flat surface's at normal incidence, and the colour is that of its mirror reflection in daylight. They and ε are means over polarisations. The film is free-standing and has that mean ε, and the sunlight is AM1.5G. The sphere is far smaller than the wavelength, and a value for a range is a mean over photon energy.", "The lowest plasmon is taken as the first energy at which ε₁ rises through zero with an ε₂ under 2, or under 5 if that zero is sharp. The strongest peak of energy loss can lie far higher. Over 8 eV ε₁ often grazes zero, so the plasmon can be many eV wide, and another zero could have counted. Its energy hasn't been tested against measurement."], "caution": "Some of these results are doubtful; see the notes after them.", "values": {"unscreened_plasma_energy_of_free_electrons_eV": 4.67, "least_unscreened_plasma_energy_over_polarisations_eV": 2.21, "polarisation_of_plasmon_and_onset": "along c", "lowest_plasmon_eV": 19.0, "interband_onset_eV": null, "reflectance_percent": {"450 nm": 41, "550 nm": 50, "633 nm": 57, "650 nm": 58}, "permittivity_at_633_nm": {"ε1": 5.5, "ε2": 15}, "interband_ε2": {"0.5 eV": 31, "0.75 eV": 23, "1 eV": 17, "1.25 eV": 19, "1.5 eV": 14, "2 eV": 15, "3 eV": 12, "5 eV": 10}, "colour_CIELAB": {"L*": 76, "a*": 4, "b*": 10, "C*": 11}, "sunlight_absorbed_by_an_opaque_piece_percent": 44, "daylight_through_a_10_nm_film_percent": 29, "width_of_hyperbolic_range_eV": 0.11, "absorption_of_a_small_sphere_in_water_um2_per_um3": {"400 to 700 nm": 17, "700 to 1350 nm": 3.5}, "mean_interband_ε2_from_800_to_2500_nm": 20}, "structure": {"cell": {"a": 9.685, "c": 3.572}, "sites": [["Y", "4g", 0.1763, 0.6763, 0], ["Ir", "2c", 0, 0.5, 0.5], ["Ir", "8j", 0.069, 0.2169, 0.5], ["Sn", "2a", 0, 0, 0], ["Si", "4g", 0.3785, 0.8785, 0]], "relaxed_in": "r²SCAN", "starting_structure": "a calculated one from the Alexandria database"}, "ground_state": {"method": "r²SCAN", "program": "dft", "energy_above_hull_meV_per_atom": 66, "magnetic_order": "none"}, "notes_on_the_results": {"notes": ["The free electrons' plasma energy is 4.67 eV (2.2 across c and 7.5 along c). The plasmon is given for light polarised along c, where the crystal conducts best. That polarisation's ε₁ first rises through zero at 2.54 eV, but with an ε₂ of 5.8 that is too damped to count as a plasmon. The lowest zero that is sharp, or has little loss, is the plasmon at 19.00 eV.", "For light polarised along c, the ε₂ of the transitions between bands is already over 1 at 0.3 eV, the lowest energy that is looked at, so no onset is given. A clear window, in which it stays under 1 just above the plasmon, is looked for only where the plasmon lies under 5 eV.", "At 633 nm, by axis, ε is 13 + 20i across c and −9.6 + 5.8i along c. Depending on the polarisation, it reflects 49% across c and 74% along c, a contrast of 26 points by the unrounded values.", "The absorption of a small sphere of it in water has no strong, clear peak between 0.5 and 5 eV, but rises to 38 μm² per μm³ by 5 eV. The sphere's plasmon needs ε₁ near −3.5 and a small ε₂.", "From 0.94 eV to 1.05 eV the crystal is hyperbolic: ε₁ is negative for one polarisation and positive for another, and in both larger in size than ε₂. The loss matters least at 1.00 eV, where ε is 18 + 18i across c and −63 + 22i along c. Its lower end is set by the positive ε₁, and just beyond it ε is 17 + 17i across c. Its upper end is set by the positive ε₁, and just beyond it ε is 19 + 19i across c.", "Its free electrons move almost only along one direction. Such a metal often opens a gap by a Peierls distortion, which needs a larger cell or less symmetry than the relaxation allows."]}, "run_times": {"this_property": ["r²SCAN single point with independent-particle optics (20 atoms, 192 k-points, 96-point k-mesh for the optics, 306 bands, k·p interpolation between the k-points): 7.3 min on 4 vCPUs (Intel Xeon)."]}}